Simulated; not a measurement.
{"formula": "RbCdFeBr5", "space_group": "C2/c", "property": "magnetic ground state among collinear orders", "method": {"name": "r²SCAN+U+rVV10 (U = 2.5 eV on Fe)", "program": "dft", "known_error": "On oxides and halides with a U in our tests, it told rightly whether a magnet has a net moment or is an antiferromagnet in 158 of 184, missed measured ordered moments by 0.3 μB on average, and gave an order to 10 of 11 that really have none. Its competing phases and elements may have used any of our builds. Put on one zero, their energies agreed within 0.13 meV per atom in nine of ten, but about one magnetic run in fifty ended in another state."}, "notes": ["The moments are spins alone, and a site's is that within a sphere whose radius is about 0.4 of its atom's shortest bond.", "In our tests on five chlorides and bromides, the gap in r²SCAN with a U was up to 1.5 eV too narrow."], "caution": "Some of these results are doubtful; see the notes after them.", "values": {"magnetic_order": "antiferromagnetic", "kind_of_order_is_decided_in_this_method": true, "net_moment_μB_per_formula_unit": 0.0, "site_moments_μB": {"Fe": [3.56, -3.56]}, "list_of_orders": [{"order": "the ground state's order (spins opposed in all of the Fe–Fe pairs at 5.59 Å and none at 6.68 Å)", "energy_meV_per_magnetic_atom": -1.0}, {"order": "spins opposed in none of the Fe–Fe pairs at 5.59 Å and all at 6.68 Å", "energy_meV_per_magnetic_atom": -0.9}, {"order": "spins opposed in half of the Fe–Fe pairs at 5.59 Å and half at 6.68 Å", "energy_meV_per_magnetic_atom": -0.8}, {"order": "spins opposed in none of the Fe–Fe pairs at 5.59 Å and half at 6.68 Å", "energy_meV_per_magnetic_atom": -0.6}, {"order": "parallel spins", "energy_meV_per_magnetic_atom": 0}]}, "structure": {"cell": {"a": 9.199, "b": 12.371, "c": 9.744, "beta": 111.22}, "sites": [["Rb", "4e", 0, 0.3543, 0.25], ["Cd", "4a", 0, 0, 0], ["Fe", "4e", 0, 0.6848, 0.25], ["Br", "4e", 0, 0.0827, 0.25], ["Br", "8f", 0.1195, 0.204, 0.6102], ["Br", "8f", 0.1846, 0.4244, 0.951]], "relaxed_in": "r²SCAN+U+rVV10 (U = 2.5 eV on Fe)", "starting_structure": "a calculated one from the Alexandria database"}, "ground_state": {"method": "r²SCAN+U+rVV10", "program": "dft", "energy_above_hull_meV_per_atom": 58}, "notes_on_the_results": {"notes": ["By their coarse meshes of k-points, the list's energies can be several meV off.", "Spins are opposed in all of the Fe–Fe pairs at 5.59 Å and in none at 6.68 Å. The spins form alternating (100) layers, 4.3 Å apart.", "This is the lowest state found from ten collinear starts. The list's distances and energies, per Fe, are from rougher runs with fewer k-points, on the structure relaxed from parallel spins. With the full k-points, and relaxed only where that promised a gain, this state lies 1.0 meV per Fe below parallel spins. Relaxing this order promised next to no gain, so its structure is the one to which the parallel start relaxed. The list leaves out further states, from −0.5 up.", "The electrons with a U may settle in several states, and this is the lowest that a search found in this cell."]}}